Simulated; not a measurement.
{"material": "amorphous Hf oxynitride with 35% N", "nominal_atomic_percent": {"Hf": 37.01, "N": 22.05, "O": 40.94}, "how_its_cells_were_made": "The learned potential PET-MAD-S 1.6 cooled 6 melts of about 100 atoms (starting temperature 4400 to 4500 K) at 96 to 300 K/ps, with its pressure corrected to DFT's, to 45% of their starting temperature, and then to 300 K in a few ps. VASP, in r²SCAN+rVV10 without spin, then relaxed each glass's atoms and volume at 0 K. Springs kept the hot anions from pairing. So fast a quench leaves more disorder than a real glass has, and the composition may really crystallise or unmix.", "cell": "Number 5 of 6. One cell's values scatter about the glass's.", "atoms_in_the_cell": {"Hf": 37, "N": 22, "O": 41}, "structure": {"method": "A learned potential's quench, last relaxed in r²SCAN+rVV10 by our DFT code.", "cubic_cell_side_angstrom": 10.844, "positions_angstrom": {"Hf": [[1.41, 6.02, 8.78], [6.3, 10.38, 6.86], [0.72, 1.05, 10.07], [6.49, 5.29, 8.1], [8.96, 0.58, 8.15], [2.32, 6.71, 2.63], [3.89, 3.31, 9.88], [3.0, 0.33, 7.91], [10.2, 6.55, 0.45], [9.33, 5.08, 6.32], [10.53, 8.96, 2.96], [3.33, 0.73, 1.61], [10.66, 1.34, 2.22], [10.74, 8.93, 8.91], [5.4, 6.26, 0.63], [8.36, 8.07, 5.84], [9.04, 3.5, 10.42], [4.67, 1.08, 4.61], [2.25, 3.6, 4.05], [2.34, 9.82, 4.58], [4.84, 3.56, 2.44], [8.12, 8.98, 0.98], [7.21, 1.24, 2.15], [5.37, 6.01, 4.44], [9.6, 0.37, 5.14], [5.41, 10.82, 9.96], [7.42, 8.09, 8.8], [3.72, 4.39, 6.56], [2.5, 8.61, 10.7], [6.53, 2.43, 7.61], [1.27, 3.95, 0.87], [5.56, 9.05, 3.34], [4.2, 7.77, 7.48], [1.27, 6.87, 5.85], [0.49, 2.85, 7.12], [7.94, 6.04, 2.66], [7.94, 2.86, 4.72]], "N": [[1.69, 10.09, 9.19], [3.81, 10.23, 3.26], [8.8, 9.38, 7.56], [6.23, 2.31, 3.6], [6.95, 0.78, 8.71], [6.0, 5.32, 2.56], [5.95, 10.26, 4.84], [3.46, 2.07, 3.19], [6.09, 6.63, 9.54], [8.94, 1.52, 3.46], [4.29, 4.31, 4.56], [4.95, 3.83, 8.16], [9.3, 7.59, 2.08], [2.72, 6.05, 7.11], [7.93, 1.25, 6.26], [0.17, 4.92, 7.42], [6.37, 8.36, 7.02], [9.26, 9.35, 4.56], [2.19, 3.13, 6.03], [10.66, 2.46, 0.51], [0.75, 7.52, 10.12], [4.59, 9.89, 8.22]], "O": [[2.91, 0.34, 5.85], [8.57, 5.18, 0.88], [5.09, 1.45, 6.57], [5.03, 4.22, 0.39], [4.17, 7.39, 3.72], [6.65, 7.61, 1.58], [7.03, 7.37, 4.3], [2.64, 2.4, 0.44], [1.23, 8.1, 4.14], [5.28, 6.05, 6.53], [0.6, 10.84, 3.85], [8.2, 6.41, 7.49], [1.72, 5.6, 4.31], [9.56, 10.28, 1.69], [1.48, 8.39, 1.72], [8.43, 4.8, 4.15], [6.79, 10.12, 2.09], [2.86, 8.47, 6.08], [1.34, 0.3, 1.13], [3.64, 7.1, 1.0], [4.16, 1.4, 9.26], [2.4, 4.66, 9.97], [3.95, 9.99, 0.36], [0.74, 5.77, 1.7], [3.22, 7.48, 9.21], [9.93, 6.75, 5.42], [1.78, 1.99, 8.6], [0.78, 3.01, 2.81], [9.96, 10.68, 9.78], [9.03, 7.97, 10.16], [6.86, 9.4, 10.25], [10.69, 0.73, 6.81], [7.31, 4.02, 6.4], [10.69, 4.87, 10.24], [5.26, 1.39, 1.03], [7.59, 3.81, 8.99], [9.93, 2.32, 8.82], [0.52, 7.72, 7.5], [9.88, 3.16, 5.7], [7.94, 2.27, 0.69], [2.95, 4.63, 2.17]]}}, "density": {"method": "The volume that VASP's r²SCAN+rVV10 gave after the learned potential's quench.", "known_error": "It was 4% from the measured density (root mean square) in 45 oxide glasses and dense films.", "g_per_cm3": 9.86}, "thermal_conductivity": {"method": "Calculated by the harmonic theory of Allen and Feldman, in r²SCAN+rVV10 without spin, by our plane-wave PAW DFT code. That relaxed the cell's atoms again at its volume, to 0.003 eV/Å, and found its force constants by perturbation theory, at 500 eV and Γ. They were interpolated to 4×4×4 wavevectors, with the long-ranged forces of the Born charges. A mode's diffusivity sums its couplings to the others by the heat flux, and we gave that sum's delta function a Gaussian's standard deviation of 1.1 meV, which is four spacings of the lower half of the modes. The modes have Bose–Einstein statistics, and the structure is frozen at every temperature. Anharmonicity, the long free paths of sound waves, any electrons' heat and a film's interfaces are left out.", "known_error": "It usually reads low, and it failed its check on films. For about 55 bulk oxide glasses at room temperature, it gave a median 0.8 of the measured value, and 0.65 to 1.1 for eight in ten. About a quarter of those were measured as diffusivities, which we multiplied by our own heat capacities. For 19 oxide and nitride films the median was 0.8 too, but that range was 0.5 to 1.6, and it predicted the changes between one laboratory's films no better than assuming none. In–Zn and In–Ga–Zn oxides read 0.45 to 0.75, and no oxide of Hf or Zr could be checked. Other temperatures are nearly unchecked, and the cold values can be much lower still, as Si₃N₄'s was at 100 K.", "at_300_k_w_per_m_k": 0.813, "along_x_y_and_z_at_300_k_w_per_m_k": [0.77, 0.835, 0.833], "by_temperature_w_per_m_k": {"100 K": 0.427, "150 K": 0.571, "200 K": 0.678, "250 K": 0.756, "300 K": 0.813, "400 K": 0.884, "500 K": 0.924, "600 K": 0.948}}, "dielectric_response": {"method": "Perturbation theory in r²SCAN+rVV10 by our DFT code, on a shifted 2×2×2 mesh, with the ions' part from the harmonic modes at Γ. One soft mode can dominate that part in a cell.", "known_error": "These weren't themselves checked against measurements. In 356 oxide cells both constants were a median 2% above those of a method in VASP, whose static constant erred by about 25% against measured oxides. That one was 1.6 to 1.8 times too high for five of nine films with much La or Zr, and only 0.4 to 0.6 of the four highest measured constants, those of Nb₂O₅, SrTa₂O₆, LaLuO₃ and a bismuth borate.", "electronic_dielectric_constant": 5.43, "static_dielectric_constant": 27.5, "mean_born_charges_e": {"Hf": 4.94, "N": -3.27, "O": -2.7}}, "notes_on_the_results": {"remarks": ["1 of the 6 melts showed Bragg peaks at first, and ended amorphous only when cooled again, faster."]}, "run_times": ["r²SCAN+rVV10 relaxation, perturbation theory with a field and Allen–Feldman sums in our DFT code (100 atoms): 1,006 s on 16 vCPUs (AMD EPYC)."]}